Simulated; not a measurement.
{"material": "In(101) on TiN(110) (rock salt structure)", "family": "metal films on conducting carbides and nitrides", "design": {"metal": "In(101)", "substrate": "TiN(110)"}, "interface": "In(101) on TiN(110) (rock salt structure)", "metal_structure": "body-centred tetragonal", "model": "A clean film on a clean face, at 0 K. It is strained to a common cell with at least six of its atoms to a layer, and never to a smaller one or a multiple of that, even where the two lattices match, so it usually meets the face at many different sites. The work of adhesion is the work to part them, or twice the metal's surface energy if that is less. The contact angle follows from it by the Young–Dupré equation.", "method": "r²SCAN+rVV10 with PAW at 450 eV, in the DFT code. The learned potential PET-MAD searched for the face's reconstruction and the film's placing, and DFT relaxed the lowest that it found, with the ceramic's lower half held and the film's outer layers rigid. There is no dipole correction. Each material's crystal and surface energy, and an insulator's band edges, were calculated once beforehand, and aren't among this design's timed runs.", "check_against_measurements": {"summary": "The work of adhesion was compared with published wetting, mostly read at second hand (Samsonov 1980, Xiao 1996, Nicholas 1998, Frage 2002, and others). Nearly all is of liquid drops, whose works were divided by 0.78, the median ratio of the liquids' measured tensions to the calculated surface energies. Only six pairs on these crystals were scored, too few for a verdict. Changes between Ag, Cu, Co and Ni on TiN were 0.89 J/m² off, against 1.68 for predicting none. The one change of substrate was 2.7 J/m² off, against a single doubtful angle for Co on ZrN, so the least change is supported only for a change of metal. On TiN and TiC, Ag, Cu, Co and Sn came out 0.5 to 1.2 J/m² too high. Pairs that reacted in the laboratory or were disputed were left out, though some are allowed here, such as Co on TiC. The angle was not scored, and the height is unchecked. Those six are all on the rock salt structure. Two that were found later, Cu on Mo₂C and Ag on Ti₂SnC, were missed by 0.1 and 0.2 J/m². The second was calculated to wet fully, so its value is just twice silver's surface energy. The other structures are unchecked, as are films of Sb, Bi and compounds.", "properties": {"work of adhesion": {"bar": "missed, with an error in a change of 1.30 J/m² where at most 0.45 was allowed, on 4 independent changes where 8 were needed", "least_change_taken_as_resolved": "1.5 J/m²"}}}, "work_of_adhesion_J_per_m2": 1.03, "work_to_part_J_per_m2": 1.89, "work_to_part_before_sides_relax_J_per_m2": 2.09, "work_to_part_by_PET_MAD_J_per_m2": 1.63, "given_back_as_sides_relax_J_per_m2": {"film": 0.08, "ceramic": 0.11}, "contact_angle_degrees": 0, "metal_surface_energy_J_per_m2": 0.52, "ceramic_surface_energy_mean_of_both_faces_J_per_m2": 3.23, "first_layer_above_highest_ceramic_atom_angstrom": 2.33, "first_layer_to_nearest_ceramic_atom": {"In–Ti": {"least_angstrom": 3.02, "mean_angstrom": 3.06, "film_atoms": 8, "film_atoms_near_the_least": 8, "near_means_within_angstrom": 0.35}, "In–N": {"least_angstrom": 2.41, "mean_angstrom": 3.0, "film_atoms": 8, "film_atoms_near_the_least": 3, "near_means_within_angstrom": 0.35}}, "in_the_top_angstrom_of_a_cell_of_the_bare_face": "1 N and 1 Ti", "area_angstrom2": 75.7, "film_principal_strains": [0.0154, -0.0184], "angle_as_laid_between_film_shortest_in_plane_bond_and_face_shortest_repeat_degrees": 90.0, "k_mesh": [4, 2, 1], "structure_relaxed_by_PET_MAD": {"cell_angstrom": [[5.975, 0.0, 0.0], [0.0, 12.675, 0.0], [0.0, 0.0, 28.825]], "elements": ["Ti", "Ti", "Ti", "Ti", "Ti", "Ti", "N", "N", "N", "N", "N", "N", "Ti", "Ti", "Ti", "Ti", "Ti", "Ti", "N", "N", "N", "N", "N", "N", "Ti", "Ti", "Ti", "Ti", "Ti", "Ti", "N", "N", "N", "N", "N", "N", "Ti", "Ti", "Ti", "Ti", "Ti", "Ti", "N", "N", "N", "N", "N", "N", "Ti", "Ti", "Ti", "Ti", "Ti", "Ti", "N", "N", "N", "N", "N", "N", "Ti", "Ti", "Ti", "Ti", "Ti", "Ti", "N", "N", "N", "N", "N", "N", "In", "In", "In", "In", "In", "In", "In", "In", "In", "In", "In", "In", "In", "In", "In", "In", "In", "In", "In", "In", "In", "In", "In", "In", "In", "In", "In", "In", "In", "In", "In", "In"], "positions_angstrom": [[1.494, 2.112, 5.639], [1.494, 6.337, 5.639], [1.494, 10.562, 5.639], [4.481, 2.112, 5.639], [4.481, 6.337, 5.639], [4.481, 10.562, 5.639], [1.494, 0.001, 5.5], [1.494, 4.226, 5.5], [1.494, 8.451, 5.5], [4.481, 0.001, 5.5], [4.481, 4.226, 5.5], [4.481, 8.451, 5.5], [5.974, -0.0, 6.86], [5.974, 4.225, 6.86], [5.974, 8.45, 6.86], [2.987, -0.0, 6.86], [2.987, 4.225, 6.86], [2.987, 8.45, 6.86], [5.975, 2.112, 6.949], [5.975, 6.338, 6.949], [5.975, 10.563, 6.949], [2.988, 2.112, 6.949], [2.988, 6.338, 6.949], [2.988, 10.563, 6.949], [1.494, 2.113, 8.447], [1.494, 6.338, 8.447], [1.494, 10.563, 8.447], [4.481, 2.113, 8.447], [4.481, 6.338, 8.447], [4.481, 10.563, 8.447], [1.494, 0.0, 8.447], [1.494, 4.225, 8.447], [1.494, 8.45, 8.447], [4.481, 0.0, 8.447], [4.481, 4.225, 8.447], [4.481, 8.45, 8.447], [-0.002, -0.0, 9.966], [-0.002, 4.226, 9.966], [-0.002, 8.451, 9.953], [2.986, 0.001, 9.97], [2.986, 4.226, 9.97], [2.986, 8.451, 9.948], [0.011, 2.113, 9.953], [-0.008, 6.336, 9.944], [-0.007, 10.566, 9.944], [2.977, 2.113, 9.954], [2.996, 6.336, 9.944], [2.996, 10.566, 9.944], [1.492, 2.113, 11.575], [1.491, 6.336, 11.48], [1.492, 10.567, 11.481], [4.48, 2.114, 11.482], [4.48, 6.341, 11.546], [4.48, 10.56, 11.546], [1.493, -0.002, 11.479], [1.494, 4.223, 11.48], [1.493, 8.449, 11.433], [4.481, -0.008, 11.476], [4.481, 4.229, 11.476], [4.484, 8.449, 11.452], [-0.003, 12.65, 12.885], [-0.004, 4.249, 12.884], [0.011, 8.45, 12.832], [2.989, 12.648, 12.887], [2.989, 4.251, 12.89], [2.979, 8.45, 12.821], [5.952, 2.112, 12.884], [5.993, 6.343, 12.887], [5.993, 10.557, 12.886], [3.009, 2.112, 12.882], [2.97, 6.349, 12.885], [2.97, 10.551, 12.885], [7.475, 10.146, 14.866], [10.451, 8.454, 15.365], [7.454, 13.183, 15.416], [10.436, 11.768, 15.382], [7.452, 16.389, 15.415], [10.445, 14.789, 14.752], [7.475, 6.742, 14.856], [10.438, 17.805, 15.387], [6.028, 8.465, 17.94], [8.956, 6.88, 17.789], [6.016, 11.584, 17.984], [8.957, 10.046, 17.791], [5.919, 14.8, 17.772], [8.98, 13.237, 18.01], [6.017, 18.02, 17.983], [8.977, 16.367, 18.011], [7.591, 8.452, 20.626], [10.578, 6.868, 20.626], [7.591, 11.621, 20.626], [10.578, 10.036, 20.626], [7.591, 14.79, 20.626], [10.578, 13.205, 20.626], [7.591, 17.959, 20.626], [10.578, 16.374, 20.626], [6.402, 10.036, 23.325], [9.389, 8.452, 23.325], [6.402, 13.205, 23.325], [9.389, 11.621, 23.325], [6.402, 16.374, 23.325], [9.389, 14.79, 23.325], [6.402, 6.868, 23.325], [9.389, 17.959, 23.325]]}, "structure_relaxed_by_DFT": {"cell_angstrom": [[5.975, 0.0, 0.0], [0.0, 12.675, 0.0], [0.0, 0.0, 28.825]], "elements": ["Ti", "Ti", "Ti", "Ti", "Ti", "Ti", "N", "N", "N", "N", "N", "N", "Ti", "Ti", "Ti", "Ti", "Ti", "Ti", "N", "N", "N", "N", "N", "N", "Ti", "Ti", "Ti", "Ti", "Ti", "Ti", "N", "N", "N", "N", "N", "N", "Ti", "Ti", "Ti", "Ti", "Ti", "Ti", "N", "N", "N", "N", "N", "N", "Ti", "Ti", "Ti", "Ti", "Ti", "Ti", "N", "N", "N", "N", "N", "N", "Ti", "Ti", "Ti", "Ti", "Ti", "Ti", "N", "N", "N", "N", "N", "N", "In", "In", "In", "In", "In", "In", "In", "In", "In", "In", "In", "In", "In", "In", "In", "In", "In", "In", "In", "In", "In", "In", "In", "In", "In", "In", "In", "In", "In", "In", "In", "In"], "positions_angstrom": [[1.494, 2.112, 5.639], [1.494, 6.337, 5.639], [1.494, 10.562, 5.639], [4.481, 2.112, 5.639], [4.481, 6.337, 5.639], [4.481, 10.562, 5.639], [1.494, 0.001, 5.5], [1.494, 4.226, 5.5], [1.494, 8.451, 5.5], [4.481, 0.001, 5.5], [4.481, 4.226, 5.5], [4.481, 8.451, 5.5], [5.974, -0.0, 6.86], [5.974, 4.225, 6.86], [5.974, 8.45, 6.86], [2.987, -0.0, 6.86], [2.987, 4.225, 6.86], [2.987, 8.45, 6.86], [5.975, 2.112, 6.949], [5.975, 6.338, 6.949], [5.975, 10.563, 6.949], [2.988, 2.112, 6.949], [2.988, 6.338, 6.949], [2.988, 10.563, 6.949], [1.494, 2.113, 8.447], [1.494, 6.338, 8.447], [1.494, 10.563, 8.447], [4.481, 2.113, 8.447], [4.481, 6.338, 8.447], [4.481, 10.563, 8.447], [1.494, 0.0, 8.447], [1.494, 4.225, 8.447], [1.494, 8.45, 8.447], [4.481, 0.0, 8.447], [4.481, 4.225, 8.447], [4.481, 8.45, 8.447], [-0.002, -0.0, 9.981], [-0.002, 4.226, 9.981], [-0.004, 8.45, 9.976], [2.985, -0.001, 9.984], [2.985, 4.226, 9.984], [2.986, 8.45, 9.972], [0.003, 2.113, 9.945], [-0.007, 6.337, 9.941], [-0.007, 10.563, 9.941], [2.98, 2.113, 9.945], [2.99, 6.338, 9.94], [2.99, 10.563, 9.941], [1.492, 2.113, 11.54], [1.488, 6.322, 11.467], [1.488, 10.578, 11.467], [4.475, 2.112, 11.467], [4.478, 6.352, 11.523], [4.478, 10.548, 11.524], [1.489, 0.002, 11.471], [1.489, 4.223, 11.471], [1.488, 8.45, 11.443], [4.476, -0.003, 11.466], [4.476, 4.229, 11.466], [4.477, 8.45, 11.462], [-0.006, 12.667, 12.85], [-0.006, 4.234, 12.85], [0.002, 8.45, 12.833], [2.986, 12.654, 12.855], [2.986, 4.247, 12.855], [2.976, 8.45, 12.824], [5.943, 2.113, 12.862], [5.988, 6.337, 12.856], [5.988, 10.563, 12.856], [3.008, 2.113, 12.855], [2.961, 6.344, 12.861], [2.961, 10.556, 12.861], [7.447, 10.172, 14.859], [10.436, 8.452, 15.45], [7.436, 13.223, 15.437], [10.399, 11.668, 15.338], [7.436, 16.355, 15.438], [10.446, 14.79, 14.776], [7.448, 6.732, 14.86], [10.399, 17.913, 15.336], [5.979, 8.456, 17.949], [8.82, 6.88, 17.789], [5.941, 11.606, 17.922], [8.822, 10.031, 17.788], [5.774, 14.794, 17.779], [8.941, 13.212, 17.967], [5.938, 17.982, 17.922], [8.939, 16.376, 17.968], [7.686, 8.454, 20.455], [10.674, 6.87, 20.455], [7.686, 11.623, 20.455], [10.674, 10.039, 20.455], [7.686, 14.792, 20.455], [10.674, 13.208, 20.455], [7.686, 17.961, 20.455], [10.674, 16.376, 20.455], [6.497, 10.039, 23.154], [9.484, 8.454, 23.154], [6.497, 13.208, 23.154], [9.484, 11.623, 23.154], [6.497, 16.376, 23.154], [9.484, 14.792, 23.154], [6.497, 6.87, 23.154], [9.484, 17.961, 23.154]]}, "work_of_adhesion_is_capped": "The calculated work to part is larger than the metal's own work of cohesion, so the work of adhesion is the latter. The work to part is the interface's, and a margin of under about 0.1 J/m² doesn't settle which would break first.", "run_times": ["search of a film's placings with PET-MAD (104 atoms): 89 s on 16 vCPUs (AMD EPYC).", "r²SCAN+rVV10 relaxation of a slab, 5 runs (32 to 104 atoms): 96 to 456 s each on 16 vCPUs (AMD EPYC, Intel Xeon)."]}